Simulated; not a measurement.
{"property": "capture of carriers at a defect's level", "host": "bixbyite In₂O₃", "formula": "In2O3", "space_group": "Ia-3", "defect": "N on a site of O next to an interstitial F", "symbol": "N_O–F_i", "level": "(+2/+1)", "method": "Every value is calculated by DFT, and not measured, in our plane-wave PAW DFT code. Each is under its method's name: the screened hybrid HSE06; DD-r²SCAN, which is r²SCAN with a share of 1/ε∞ = 0.232 of unscreened exact exchange; the middle-range hybrid HISS; or plain r²SCAN, whose gap is too narrow. The cell has 160 sites, on r²SCAN's lattice, with one mean-value k-point and smooth cutoffs centred on 510 eV (HSE06 and HISS) and 570 eV (DD-r²SCAN and r²SCAN). Each charge's start came from a search of many sites, shapes and spins in r²SCAN and HSE06, on an earlier build. HSE06 relaxed those starts. To find two states that a downhill path joins, one charge's structure is then given the other charge and relaxed. Each method relaxed both states at those spins, and followed each along the line through the minima, with closed shells kept unpolarised. Lower electronic states were searched for at both minima's structures, and not at the other points. The points take a looser SCF tolerance than the default, which moved a test's energy by under 0.2 meV. Where the carrier leaves its orbital on the defect, the difference of the two curves is extended as a straight line. Levels have Kumagai and Oba's correction (Phys. Rev. B 89, 195205), and count from that method's own band edges. The ions beyond the cell are added, as a second vibration that a point charge displaces, to the relaxation energies, Huang–Rhys factors, light, barriers and cross-sections. Cross-sections follow Alkauskas, Yan and Van de Walle (Phys. Rev. B 90, 075202), on each method's anharmonic curves. All take HSE06's electron–phonon coupling with the bands within 26 meV of the edge, uncorrected for the cell's charge, and a point charge's Sommerfeld factor at HSE06's harmonic mean mass. That analysis is by our own code. There is no spin–orbit coupling, dispersion term, vibrational entropy or narrowing of the gap by vibrations.", "lab_check": {"result": "This kind missed most of the marks that were set before it was compared with measurements. Only its levels passed. The figures are HSE06's, mostly for Si, Ge and GaN, and no gate oxide or silicon nitride was checked.", "levels": "Passed in HSE06 and DD-r²SCAN, and missed in the other two. 55 of 57 were found, and missed by 0.13 eV on average (10% of the gap), and by up to 0.67. DD-r²SCAN's missed by 0.13, HISS's by 0.18 and r²SCAN's by 0.28. Differences within a host missed by 0.14 eV, which is 90% of their mean size, though those over 0.2 eV had the right sign in 93% of pairs. The only three in oxides (Ga₂O₃ and ZnO) were all about 0.4 eV too shallow (34 to 71% of their depth). HSE06's gaps of GaN and AlN are 8% too narrow, and the other hybrids' 5 to 16% too wide. Oxides' gaps may be further off.", "relaxation_energies": "Missed. 20 were too large by 0.17 eV on average (53% of the measured mean), as an offset and not a factor, and the other hybrids' were larger still. In GaN about 0.07 eV of that comes from how the measured ones are defined. Changes within a host were good to 28%, and those over 0.1 eV had the right sign in 96% of pairs. Ten phonon energies were 37% too low, largely as they leave out the ions beyond the cell.", "light": "Missed. All 16 energies were too low, by 0.45 eV on average (17%; DD-r²SCAN's missed by 12% and HISS's by 11%) and by up to 1.3 in ZnO, though changes over 0.2 eV within a host all had the right sign. Ten widths in GaN were within 11% on average, but their order was unreliable.", "cross_sections": "Missed badly. 30 of 44 got a value. The 16 that release under three times their relaxation energy were off by a median factor of 10, and by up to 10⁵. The other 14 were off by a median factor of about 6,000, and by up to 10¹⁰ or more, nearly all too low, as were all 7 at attractive centres.", "barriers": "Missed. The cross-sections' own had a value for only 11, which missed by 0.02 eV on average, or as much as their size. Of the 16 classical barriers on the curves, 8 were under 0.1 eV, and the rest were 0.12 to 2.3 eV. So a high barrier or a small cross-section here doesn't show that the real capture is slow."}, "known_error": "A random sample, of 69 levels of 25 defects, was repeated in HSE06 in a cell about twice as large, at one k-point. In gaps over 2 eV the levels moved by 0.3% of the gap on average, the relaxation energies by 1.5% of their mean and the barriers by 5% of theirs. In narrower gaps those were 1.3%, 7% and 27%, the last mostly in a few cases. Cross-sections typically moved under twofold, but at worst by over 10⁵ (in Ge). By the later, fuller set of those repeats, about one in nine distances between the minima, and one in seven Huang–Rhys factors, moved by 10% or more. Searching 26 crossings in all coordinates changed their barriers by about 20% of their mean, and lowered 5 by over 0.1 eV. In a small cell, VASP's HSE06 repeated 172 sums of the two relaxation energies to 0.3% of their mean in the wider gaps, and to 0.5% in the narrower. In one more it ended in another electronic state, and was 55% higher. A barrier that rests on an extended curve is rough. Searching 61 defects again, with three times the random moves, found a lower state at 7 of their 183 stable charges (4%).", "definitions": "Q is the mass-weighted distance along the straight line from the higher charge's minimum (x = 0) to the lower's (x = 1). A charge's relaxation energy is its energy at the other's structure above its own minimum. Its phonon energy is from the cell's curvature along Q about that minimum, and its Huang–Rhys factor counts the phonons in its relaxation. A barrier on the curves is the least classical energy at which the two states meet, with the carrier at its band's edge. Tunnelling or a crossing off the line can make a real activation energy far lower, and a repulsive centre's field adds to it. Marcus's is (released − λ)²/4λ, for the mean relaxation energy λ, where the two are within twofold. A capture is inverted if it releases more than the final charge's relaxation energy. Light's energies are vertical ones, between the level and that band's edge. They're given where they lie in the gap and both charges keep the carrier on the defect, and don't show that it glows. A width is at half height, for a Gaussian. It takes one vibration along the line for all those in the cell, and so is narrower than they would give wherever soft and stiff ones both take part. A cross-section is for direct capture by many phonons alone, into one final structure, and is the coefficient over √(3kT/m), with the density-of-states mass. It leaves out capture through excited or hydrogen-like states, other vibrations, Auger capture and light, so a real one can be far larger. The carrier is taken to be in its band, though many oxides trap holes by themselves. A host's atom between the sites, with an empty site beside it, has sometimes just swung aside by about 1 Å, with its bonds whole. A small v is a vacancy.", "notes_with_values_in_HSE06_unless_they_name_another_method": ["In this host HSE06 traps a hole with no defect, about 0.12 eV from its band's edge. So a defect binds one only by as much as its level is deeper than that.", "Some of these results are doubtful; see the notes after them."], "band_gap_eV": {"HSE06": 2.6, "DD-r²SCAN": 3.52, "HISS": 3.55, "r²SCAN": 1.67}, "level_above_valence_band_eV": {"HSE06": 2.25, "DD-r²SCAN": 2.8, "HISS": 2.82, "r²SCAN": 1.53}, "distance_between_the_minima_u½Å": {"HSE06": 10.04, "DD-r²SCAN": 9.76, "HISS": 9.65, "r²SCAN": 10.32}, "longest_move_of_an_atom_Å": {"HSE06": 1.71, "DD-r²SCAN": 1.68, "HISS": 1.64, "r²SCAN": 1.76}, "part_of_each_relaxation_energy_from_ions_beyond_the_cell_eV": 0.22, "states": [{"charge": 2, "net_spin_μB": 2, "structure_in_HSE06": "One F lies 0.35 Å from a 4-fold site of O, with 3 In at 2.16 to 2.50 Å and 2 O at 2.40 to 2.76 Å. One N lies 0.55 Å from a 4-fold site of O, with 1 O at 1.24 Å and 2 In at 2.30 to 2.31 Å. Those two atoms are 3.63 Å apart. Of the host's other atoms, these have drawn apart: In–O from 2.18 to 3.00 Å and In–O from 2.21 to 2.98 Å.", "relaxation_energy_eV": {"HSE06": 1.8, "DD-r²SCAN": 1.92, "HISS": 2.03, "r²SCAN": 1.58}, "phonon_energy_meV": {"HSE06": 25, "DD-r²SCAN": 25, "HISS": 25, "r²SCAN": 24}, "Huang_Rhys_factor": {"HSE06": 67.0, "DD-r²SCAN": 71.0, "HISS": 75.0, "r²SCAN": 59.0}}, {"charge": 1, "net_spin_μB": 1, "structure_in_HSE06": "One O lies between the sites, with 1 N at 1.34 Å, 4 In at 2.23 to 2.74 Å, 1 F at 2.42 Å and 3 O at 2.43 to 2.70 Å. One F lies 0.82 Å from a 4-fold site of O, with 3 In at 2.08 to 2.38 Å and 3 O at 2.42 to 2.68 Å. One N lies 0.96 Å from a 4-fold site of O, with 1 O at 1.34 Å and 3 In at 2.11 to 2.37 Å.", "relaxation_is_a_rough_one_from_an_extended_curve_in": "HSE06 and r²SCAN", "relaxation_energy_eV": {"HSE06": 0.95, "DD-r²SCAN": 0.74, "HISS": 0.75}, "phonon_energy_meV": {"HSE06": 28, "DD-r²SCAN": 28, "HISS": 28, "r²SCAN": 27}, "Huang_Rhys_factor": {"HSE06": 29.0, "DD-r²SCAN": 21.0, "HISS": 22.0, "r²SCAN": 48.0}}], "electron_capture": {"reaction": "N_O–F_i(+2) + e⁻ → N_O–F_i(+1)", "centre": "attractive", "energy_released_eV": {"HSE06": 0.36, "DD-r²SCAN": 0.72, "HISS": 0.73, "r²SCAN": 0.14}, "barrier_rests_on_an_extended_curve_in": "HSE06 and r²SCAN", "barrier_on_the_curves_eV": {"HSE06": "0.3 to 0.7, by where the extension begins", "DD-r²SCAN": 0.0, "HISS": 0.0}, "Marcus's_barrier_eV": {"HSE06": 0.19, "r²SCAN": 0.31}, "absorbed_light_that_frees_the_carrier_eV": {"HSE06": 2.16, "DD-r²SCAN": 2.63, "HISS": 2.76}, "doubts_on_the_cross_section": "An attractive centre often captures much faster through its hydrogen-like states. A value over 2.0e-13 cm² passes what s-wave scattering allows at 300 K, so it only shows that the capture is very fast.", "direct_multiphonon_cross_section_at_300_K_cm²": {"DD-r²SCAN": 4.1e-13, "HISS": 3.9e-13, "r²SCAN": "under 1e-24"}, "its_range_among_the_hybrids_in_decades": 0.0, "in_HSE06": {"coupling_eV_per_u½Å": 0.0072, "coupling_taken_at": "N_O–F_i(+1)", "Sommerfeld_factor_at_300_K": 14.0}}, "hole_capture": {"reaction": "N_O–F_i(+1) + h⁺ → N_O–F_i(+2)", "centre": "repulsive", "energy_released_eV": {"HSE06": 2.25, "DD-r²SCAN": 2.8, "HISS": 2.82, "r²SCAN": 1.53}, "barrier_on_the_curves_eV": {"r²SCAN": 0.0}, "Marcus's_barrier_eV": {"HSE06": 0.14, "r²SCAN": 0.0}, "emitted_light_eV": {"HSE06": 0.45, "DD-r²SCAN": 0.89, "HISS": 0.79}, "its_width_at_0_K_eV": {"DD-r²SCAN": 0.39, "HISS": 0.4}, "doubts_on_the_cross_section": "In HSE06, DD-r²SCAN and HISS the curves cross close to the minimum at which the coupling was taken, where a coupling that is linear in the move vanishes, so the cross-section may be off tenfold or more, mostly by being too small. A point charge overstates the repulsion of so heavy or weakly screened a carrier.", "direct_multiphonon_cross_section_at_300_K_cm²": {"HSE06": 9.9e-23, "DD-r²SCAN": "under 1e-24", "HISS": 3.5e-24}, "in_HSE06": {"coupling_eV_per_u½Å": 0.012, "coupling_taken_at": "N_O–F_i(+1)", "Sommerfeld_factor_at_300_K": 3.1e-06, "coefficient_at_300_K_cm³_per_s": 5.2e-16, "cross_section_cm²": {"150 K": "under 1e-24", "450 K": 1.1e-21}, "its_activation_energy_near_300_K_eV": 0.16}}, "agreement_between_methods": {"the_level_lies": {"in the gap's upper half": "HSE06, DD-r²SCAN, HISS and r²SCAN"}, "the_lower_barrier_on_the_curves_is": {"the electron's": "DD-r²SCAN and HISS", "the hole's": "r²SCAN"}, "the_electron's_capture_is": {"not inverted": "HSE06, DD-r²SCAN, HISS and r²SCAN"}, "the_hole's_capture_is": {"inverted": "HSE06, DD-r²SCAN and HISS", "not inverted": "r²SCAN"}, "range_of_λ_among_the_hybrids_as_percent_of_its_mean": 4}, "atoms_in_HSE06": {"orbital_that_takes_the_carrier": "By Löwdin's projections at x = 0.5 and one k-point, which can make like atoms differ, it has 43% on N1 (mostly p), 31% on O1 (mostly p) and 6% on In4 (mostly s), and 1% on the half of the atoms that is furthest from the defect.", "bonds_and_near_distances_that_change_most_Å_from_+2_to_+1": ["In1–O1 3.794 → 2.441", "In3–N1 2.299 → 3.316", "In5–O1 2.132 → 2.742", "In6–N1 2.974 → 2.372", "In5–N1 2.704 → 2.113", "In7–O7 2.219 → 2.047"], "columns": "atom | place at x = 0, in Å from the defect's middle | move to x = 1, in Å | moments at x = 0 and 1, in μB | Bader charges likewise", "nearest_atoms": ["N1 | 0.29 0.16 1.78 | -0.72 0.20 -1.06 | 1.09 0.51 | -0.07 -0.58", "F1 | -0.29 -0.16 -1.78 | 0.38 0.22 -0.32 | 0.00 0.00 | -0.81 -0.80", "O1 | 0.04 -0.09 0.59 | -1.43 0.48 -0.81 | 0.52 0.36 | -0.70 -0.71", "In1 | -1.50 1.47 -2.50 | 0.01 0.00 0.11 | 0.00 0.00 | 2.00 2.02", "In2 | 1.18 -1.61 -2.45 | 0.06 -0.03 0.01 | 0.00 0.00 | 2.01 2.01", "In3 | 1.13 -1.66 2.90 | 0.03 0.01 -0.09 | 0.06 0.01 | 1.96 1.93", "In4 | -1.63 0.75 2.92 | 0.09 -0.08 -0.20 | 0.06 0.02 | 1.95 1.94", "In5 | 1.33 1.23 -0.48 | -0.09 -0.09 0.14 | 0.03 0.02 | 1.97 1.91", "O2 | -0.29 -0.57 4.17 | 0.05 0.00 -0.21 | 0.06 0.00 | -1.29 -1.30", "O3 | 2.07 2.13 1.25 | 0.03 -0.02 0.08 | 0.02 0.00 | -1.31 -1.32", "O4 | -2.56 -0.15 -3.36 | 0.03 -0.01 0.06 | 0.00 0.00 | -1.31 -1.31", "O5 | -0.22 2.54 -1.06 | -0.01 0.13 -0.01 | 0.01 0.00 | -1.30 -1.30", "In6 | -1.30 -1.83 0.26 | -0.06 0.06 0.05 | 0.03 0.03 | 1.96 1.95", "O6 | 2.41 -0.52 -1.03 | 0.04 -0.04 0.04 | 0.01 0.00 | -1.30 -1.31", "O7 | -2.55 -0.56 1.35 | -0.21 -0.17 0.10 | 0.02 -0.01 | -1.30 -1.30", "In7 | -4.01 -1.56 2.70 | -0.08 0.00 0.08 | 0.00 0.00 | 1.98 1.98"]}, "curves_in_HSE06": {"columns": "x | Q in u½Å | the cell's energy in eV above its own minimum, of N_O–F_i(+2) | of N_O–F_i(+1). Brackets mark a point that the curve leaves out, as one charge's electrons are changing their state there or before it, and a dash one that wasn't obtained.", "points": ["-0.50 | -4.98 | 2.611 | (3.027)", "-0.38 | -3.77 | 1.417 | (1.839)", "-0.26 | -2.60 | 0.625 | (1.059)", "-0.15 | -1.50 | 0.193 | (0.637)", "0.00 | 0.00 | 0.000 | (0.444)", "0.10 | 1.00 | 0.067 | (0.501)", "0.20 | 2.01 | 0.232 | (0.652)", "0.30 | 3.01 | 0.441 | (0.838)", "0.40 | 4.02 | 0.644 | 0.981", "0.50 | 5.02 | 0.803 | 0.984", "0.60 | 6.02 | 0.913 | 0.828", "0.70 | 7.03 | 0.998 | 0.575", "0.80 | 8.03 | 1.104 | 0.302", "0.90 | 9.04 | 1.284 | 0.087", "1.00 | 10.04 | 1.580 | 0.000", "1.13 | 11.36 | 2.188 | 0.188", "1.23 | 12.35 | 2.829 | 0.622", "1.34 | 13.42 | 3.706 | 1.411", "1.45 | 14.54 | (4.817) | 2.590"]}, "host_crystal": {"primitive_cell_Å": ["5.0785 5.0785 5.0785", "5.0785 -5.0785 -5.0785", "-5.0785 5.0785 -5.0785"], "supercell_matrix": [[-1, 1, 0], [-1, -1, -2], [-1, -2, -1]], "nearest_image_Å": 14.4, "means_over_directions_in_r²SCAN": {"optical_permittivity": 4.31, "static_permittivity": 10.5, "mean_longitudinal_optical_phonon_meV": 70}, "masses_of_one_band_and_valley_in_HSE06": {"electron": {"density_of_states": 0.22, "harmonic_mean": 0.22}, "hole": {"density_of_states": 5.0, "harmonic_mean": 4.4}}}, "notes_on_the_results": {"notes_with_values_in_HSE06_unless_they_name_another_method": ["The search for starts, in HSE06 or r²SCAN, met a state well under its own lowest N_O–F_i(+2), at this charge or another, in which the host had rearranged further or another defect had formed. That state wasn't taken as a start.", "In N_O–F_i(+2) an atom has taken another's site.", "This N_O–F_i(+1) lies 0.92 eV above the lowest that was found at that charge, which is no longer the defect as it's named. The level between the two charges' lowest states is at 1.33 eV from the valence band's edge.", "The search for starts, in HSE06 or r²SCAN, met a state well under its own lowest N_O–F_i(+1), at this charge or another, in which the host had rearranged further or another defect had formed. That state wasn't taken as a start.", "In HSE06, DD-r²SCAN and HISS a curve has a hump between the minima, so the straight line is a poor path, and its barriers, phonon energies and cross-sections may be far off.", "In r²SCAN an atom moves by over 0.6 Å, so one straight vibration describes the change only roughly."]}, "run_times": ["HSE06 relaxation and search for lower electronic states in our DFT code, 4 runs (161 atoms): 27 to 44 s each on one H100.", "HSE06 in our DFT code: both charges' relaxations, the points of both curves, and the searches for lower electronic states (161 atoms): 488 s on one H100.", "HSE06 relaxation of the perfect supercell, and band edges in the primitive cell, in our DFT code (160 atoms): 18 s on one H200.", "HSE06 electron–phonon couplings with the band edges in our DFT code (161 atoms): 309 s on one H100.", "DD-r²SCAN in our DFT code: both charges' relaxations, the points of both curves, and the searches for lower electronic states (161 atoms): 574 s on one H100.", "DD-r²SCAN relaxation of the perfect supercell, and band edges in the primitive cell, in our DFT code (160 atoms): 16 s on one H100.", "HISS in our DFT code: both charges' relaxations, the points of both curves, and the searches for lower electronic states (161 atoms): 495 s on one H100.", "HISS relaxation of the perfect supercell, and band edges in the primitive cell, in our DFT code (160 atoms): 38 s on one H200.", "r²SCAN in our DFT code: both charges' relaxations, the points of both curves, and the searches for lower electronic states (161 atoms): 2,260 s on 32 vCPUs (AMD EPYC 9755).", "r²SCAN relaxation of the perfect supercell, and band edges in the primitive cell, in our DFT code (160 atoms): 84 s on 32 vCPUs (Intel Xeon)."]}